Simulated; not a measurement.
{"formula": "Co4Ga3Al", "space_group": "P4/mmm", "property": "surface energy and work function", "of": {"face": "(0 0 1)", "termination": "half a plane of Ga, with Co at 1.41 Å, Ga at 2.81 Å, Co at 4.19 Å and Al at 5.60 Å beneath it as cut"}, "method": {"name": "r²SCAN on a slab", "program": "dft", "known_error": "In our r²SCAN tests on four faces of Fe and Ni, work functions were 0.25 to 1.0 eV too low, and Fe's mean surface energy matched measurement; other magnets' are untested."}, "notes": ["The slab was started in the crystal's magnetic order, and no other was tried at the face.", "The surface stress is rough: in our test on one face of a metal, it went from 0.8 to 1.9 N/m with the mesh and the thickness.", "The moments are sizes, for each element's outermost atoms, however deep those lie. Each is within a sphere whose radius is about 0.4 of its atom's shortest bond, so a change in that bond at the face changes the value by that alone.", "The cut leaves half of one plane on each side, and a face that ends in a whole plane can have very different values.", "The slab is bare and stoichiometric. A learned potential (PET-OMat) chose its cut and starting positions, from which r²SCAN relaxed it. A reconstruction may have been missed, and no other thickness was tried.", "The remaining notes are on the crystal's structure and ground state.", "r²SCAN can give a metal moments that are too large, or that the real one lacks, and can choose the wrong order."], "values": {"surface_energy_J_per_m2": 2.27, "work_function_eV": 4.42, "tensile_surface_stress_averaged_over_directions_N_per_m": 2.1, "outer_atoms_move_out_from_slab_middle_A": {"Ga": -0.16}, "moment_within_spheres_of_topmost_atoms_μB": {"Co": 0.87}, "their_moment_within_spheres_in_the_crystal_μB": {"Co": 0.71}}, "structure": {"cell": {"a": 2.872, "c": 11.195}, "sites": [["Co", "2g", 0, 0, 0.1257], ["Co", "2g", 0, 0, 0.3747], ["Ga", "1c", 0.5, 0.5, 0], ["Ga", "2h", 0.5, 0.5, 0.2513], ["Al", "1d", 0.5, 0.5, 0.5]], "relaxed_in": "r²SCAN", "starting_structure": "a calculated one from the Alexandria database", "slab": {"atoms": 16, "thickness_A": 11.2, "surface_cell": {"a": 4.06, "b": 4.06, "gamma": 90.0}}}, "ground_state": {"method": "r²SCAN", "program": "dft", "energy_above_hull_meV_per_atom": 0, "magnetic_order": "antiferromagnetic"}, "notes_on_the_results": {"notes": ["The cut breaks 48.5 Co–Ga (2.47 Å), 36.4 Ga–Ga (2.81 to 2.87 Å) and 12.1 Co–Co (2.81 Å) bonds per nm², for the two new faces together."]}, "run_times": {"this_property": ["The learned potential PET-OMat, first guess at the structure, which DFT may not use (8 atoms): 8 s on 4 vCPUs (AMD EPYC).", "The learned potential PET-OMat, screening and relaxations of candidate slabs, 3 runs (at most 96 atoms): from 22 s (1 face) to 3.0 min (15 faces) on 16 vCPUs (AMD EPYC), summing to 3.9 min.", "r²SCAN relaxation in a fixed cell, 5 runs (spin-polarised, cell with vacuum): from 25 s (16 atoms, 81 k-points, 4 steps) to 3.3 min (48 atoms, 36 k-points, 5 steps) on 16 vCPUs (AMD EPYC), summing to 12 min.", "r²SCAN single point, 8 runs (spin-polarised): from 31 s (8 atoms, 2,185 k-points) to 3.6 min (48 atoms, 70 k-points, cell with vacuum) on 16 vCPUs (AMD EPYC), summing to 13 min.", "Together these used 7.8 vCPU-hours.", "These runs were for 5 cuts of its faces together."]}}